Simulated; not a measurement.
{"film": "phosphosilicate glass with one P to eight Si", "gas": "H₂", "bond": "P–O", "reaction": "P–O + H₂ → P–H + H–O", "method": "Plane-wave PAW DFT in VASP 6.6.1, at Γ, in fixed periodic cells with one molecule and no spin. The learned potential PET-MAD, with D3(BJ), proposed paths from each bond's roomiest sides, chose the bonds that DFT repeats, and chose the optimiser's steps. r²SCAN+rVV10 converged every minimum and saddle on its own forces at 400 eV, and relaxed down both sides of each saddle. Vibrations, and the energies that an outcome or a doubt quotes, are also at those settings. The other energies are single points at those structures, at 600 eV and with harder PAW datasets for most non-metals, in r²SCAN+rVV10, r²SCAN, rev-vdW-DF2 and PBE0-D3(BJ), of which the last three may prefer other structures. The top and the products were also tried as a triplet and with opposed spins, in r²SCAN+rVV10.", "cells": "The film is modelled by 5 periodic cells, with no surface, which were chosen from 12 for a low energy and a wide gap. Each was built from chosen groups, with no dangling bond, by Wooten, Winer and Weaire's bond switching on our own rough springs, at a chosen 2.2 g/cm³, so its chemistry is assumed, and a deposited film has more defects. The learned potential PET-MAD-S 1.6 then relaxed each, with or without a brief anneal, and kept whichever of 50 or more local disturbances lowered it, and r²SCAN+rVV10 relaxed it to zero stress. This record uses 3 of them, with their atoms relaxed again in VASP.", "atoms_in_a_cell": {"Si": 32, "P": 4, "O": 74}, "check_against_measurements": "These reactions missed our check against the literature, which is thin, and covers only H₂O and H₂ at Si–O, Ge–O, Si–Si and Si–N. With zero-point energies, r²SCAN+rVV10's lowest energies of reaction were 0.5 to 1.6 eV under four measured enthalpies, in silica, a sodium silicate and amorphous silicon, with one sign right. That mean error of 1.1 eV, or 530% of their size, misses both our first mark of 35% and the looser 0.3 eV that replaced it. Looking afterwards, we found each measured value between our lowest and typical ones, so these quickly made cells' most strained bonds are probably weaker than those that such measurements see. Only two of three measured orders were right, as H₂ came out harder to free from silicon than from its nitride. Two barriers met their mark of 25% on average, which says little: H₂'s release from silicon was 36% too high, and SiO₂'s typical barrier for H₂O matched a value that a model only extrapolates from the growth of cracks.", "known_errors": "In 14 such reactions of small molecules, all four functionals put the top too low against CCSD(T), by 0.16 to 0.23 eV on average (12 to 18%). So their agreement doesn't bound the error, and a rate may be 10³ to 10⁴ times too high at 25 °C, though tunnelling would raise the true one. Their energies of reaction were 0.03 to 0.05 eV off (4 to 8%). At 26 bonds in films, none of them a sulphide or selenide, our second DFT code agreed in r²SCAN+rVV10 to about 0.01 eV (1 to 2%). So did a 2×2×2 mesh, but for In₂O₃ and silicon's Si–Si, where it was 0.05 to 0.08 eV higher (3 to 13%). The search can miss the molecule's lowest pose near a bond, which leaves a barrier too low. The rest is by the learned potential. In a cell twice as wide, tops moved by 0.05 eV on average (3%) and products by 0.08 eV (13%), mostly down. The choice of random bonds leaves a typical value unsure by about 0.2 eV (11% of a top, and 27% of an energy of reaction), and a lowest value depends on these cells' few most strained bonds. In eight cases of silicon's compounds with no metal, a search with twice the effort moved no lowest or median top or energy of reaction by over 0.07 eV (7% of their mean size).", "definitions": "The molecule H–Y splits across one of the film's bonds M–X, to give M–Y and X–H. Here M is P, X is O, and Y is the molecule's other H. Paths on which the molecule first adds to M's P=O, whose O then passes H to X, were searched too. Energies over the free gas include the strain of making room in a cell of fixed volume, which a surface would spare, and which can outweigh the bonds' own energies in a dense film or for a large molecule. The molecule reacts alone, inside the film. A second molecule, a surface, a charge or a radical can lower the barrier greatly. Other reactions, as where H goes to an atom that isn't bonded to M, weren't searched, and may be easier or end lower. These products too may lie lower once they have moved further apart. The top is the path's highest saddle, and the barrier counts from the lowest minimum found before it, which is usually the intact molecule near the bond or bound to M. Its way through the film to that minimum isn't included, and may be the slower step. The potential also proposed other forms of the molecule and of the products near the path's two ends, and the ways between those and the path weren't followed. The energy of reaction is that of the products' lowest form found. Where the film relaxed lower once the gas was taken away, energies count from that. Rates are for one bond, by harmonic transition-state theory, with no tunnelling or back reaction. Only the molecule, M, X and X's own H vibrate, none more softly than 60 cm⁻¹. A prefactor goes with the barrier as given, and so holds the zero-point term. The rate at 1 bar is the rate once there times the chance that a molecule is there, in equilibrium with an ideal gas, and free energies have each gas at 1 bar. The film needn't last at these temperatures.", "search": "The cells have 36 such bonds. The potential searched 24 at random, and 12 more whose tops or products were their cell's lowest in a quicker look at the rest. At the random ones it found a saddle at 24. Those counts aren't DFT's. At each bond with a barrier the potential then tried eight more poses of the intact molecule, and any in which the film had moved far or settled was passed over. DFT relaxed the lowest if it looked likely to add at least 0.08 eV and a tenth to the barrier, beyond any lasting change of the film at the path's start. The potential also tried these bonds' products with Y and P's terminal O exchanged, and DFT relaxed any clearly lower form. Where like gases had a path by way of P=O at a bond, their saddles were tried there too, and the run times include those gases' searches. A bond's products may be those of another path there, with Y on another side of P.", "summary_eV": {"the lowest top over the free gas": {"r²SCAN+rVV10": 1.66, "r²SCAN": 1.76, "rev-vdW-DF2": 1.55, "PBE0-D3(BJ)": 1.6, "note": "The path's stretches weren't all joined by saddles' own descents, so it may have a further hump."}, "the barrier at the bond with the lowest top": {"r²SCAN+rVV10": 1.49, "r²SCAN": 1.5, "rev-vdW-DF2": 1.34, "PBE0-D3(BJ)": 1.44, "note": "The path's stretches weren't all joined by saddles' own descents, so it may have a further hump."}, "the lowest energy of reaction": {"r²SCAN+rVV10": -0.38, "r²SCAN": -0.31, "rev-vdW-DF2": -0.32, "PBE0-D3(BJ)": -0.52}, "a typical top over the free gas": {"r²SCAN+rVV10": 2.17, "r²SCAN": 2.28, "rev-vdW-DF2": 2.12, "PBE0-D3(BJ)": 2.16, "note": "It's over 3 bonds. A doubt at one of them: The path's stretches weren't all joined by saddles' own descents, so it may have a further hump. A doubt at one of them: The path's stretches weren't all joined by saddles' own descents, so it may have a further hump. A doubt at one of them: The path's stretches weren't all joined by saddles' own descents, so it may have a further hump."}, "a typical barrier": {"r²SCAN+rVV10": 2.21, "r²SCAN": 2.22, "rev-vdW-DF2": 2.13, "PBE0-D3(BJ)": 2.2, "note": "It's over 3 bonds. A doubt at one of them: The path's stretches weren't all joined by saddles' own descents, so it may have a further hump. A doubt at one of them: The path's stretches weren't all joined by saddles' own descents, so it may have a further hump. A doubt at one of them: The path's stretches weren't all joined by saddles' own descents, so it may have a further hump."}, "a typical energy of reaction": {"r²SCAN+rVV10": 0.28, "r²SCAN": 0.38, "rev-vdW-DF2": 0.31, "PBE0-D3(BJ)": 0.23, "note": "It's over 3 bonds."}}, "methods_agree_on": {"the sign of the lowest energy of reaction": true, "the sign of a typical energy of reaction": true, "the order of the bonds' tops": true, "the order of their energies of reaction": true}, "bonds": [{"cell": 1, "atoms_M_and_X": [33, 53], "chosen_for": "being typical", "outcome": "The path has 2 saddles. On the way H rests on another atom than X.", "over_the_free_gas_and_the_bare_film_eV": {"before the top": {"r²SCAN+rVV10": 0.16, "r²SCAN": 0.26, "rev-vdW-DF2": 0.21, "PBE0-D3(BJ)": 0.17}, "top": {"r²SCAN+rVV10": 2.22, "r²SCAN": 2.33, "rev-vdW-DF2": 2.17, "PBE0-D3(BJ)": 2.23}, "products": {"r²SCAN+rVV10": 0.42, "r²SCAN": 0.52, "rev-vdW-DF2": 0.42, "PBE0-D3(BJ)": 0.39}}, "barrier_eV": {"r²SCAN+rVV10": 2.05, "r²SCAN": 2.07, "rev-vdW-DF2": 1.95, "PBE0-D3(BJ)": 2.07}, "r²SCAN+rVV10": {"zero-point_energies_to_add_eV": {"before the top": 0.15, "top": 0.12, "products": 0.27}, "top's_imaginary_wavenumber_with_the_rest_of_the_film_held_per_cm": 1497, "each_step's_start,_saddle_and_end_over_the_path's_start,_at_the_search's_settings,_eV": [[0.0, 2.06, 0.58], [0.39, 1.18, 0.34]], "bare_film": {"M's_neighbours_Å": "O 1.45, O 1.55, O 1.58, O 1.60", "X's_neighbours_Å": "P 1.55, Si 1.64", "angles_at_X_from_M_degrees": [145], "distances_Å": {"M–X": 1.55}, "Bader_charges": {"M": 3.76, "X": -1.6}, "gap_at_Γ_eV": {"r²SCAN+rVV10": 5.77, "PBE0-D3(BJ)": 7.79}}, "before the top": {"distances_Å": {"M–X": 1.55, "M–Y": 3.09, "Y–H": 0.75, "X–H": 2.58}, "Bader_charges": {"M": 3.76, "X": -1.6, "Y": -0.01, "H": 0.01}, "Y's_neighbours_Å": "H 0.75", "gap_at_Γ_eV": {"r²SCAN+rVV10": 5.69, "PBE0-D3(BJ)": 7.69}}, "top": {"distances_Å": {"M–X": 1.55, "M–Y": 1.85, "Y–H": 1.09, "X–H": 2.61}, "Bader_charges": {"M": 3.65, "X": -1.59, "Y": -0.43, "H": 0.46}, "gap_at_Γ_eV": {"r²SCAN+rVV10": 4.77, "PBE0-D3(BJ)": 6.55}}, "products": {"distances_Å": {"M–X": 3.23, "M–Y": 1.38, "Y–H": 4.67, "X–H": 0.97}, "Bader_charges": {"M": 3.46, "X": -1.45, "Y": -0.47, "H": 0.66}, "Y's_neighbours_Å": "P 1.38", "gap_at_Γ_eV": {"r²SCAN+rVV10": 5.89, "PBE0-D3(BJ)": 7.91}}, "atoms_about_M_at_the_top_Å": "P(M) 0.00 0.00 0.00; O 0.83 0.65 -1.11; O(X) 0.07 -1.51 0.35; O -1.40 0.61 0.42; O 0.82 0.57 1.28; H(H) 0.03 0.03 -1.75; H(Y) -0.83 -0.60 -1.54; P 1.01 -0.05 2.72; Si -1.02 -2.75 0.45; P -2.74 1.13 -0.29; O -2.30 1.37 -1.75; O -0.04 -0.95 3.16; O -2.53 -2.26 0.42; O -0.75 -3.72 -0.79; O -0.69 -3.45 1.86; O 1.33 -1.79 -3.71; O -0.82 1.64 -3.94", "rates": {"25 °C": {"log10_prefactor_per_s": 12.9, "log10_rate_once_there_per_s": -21.8, "log10_rate_at_1_bar_per_s": -32.0, "its_range_over_the_methods": [-33.9, -31.1], "free_energy_of_reaction_eV": 0.98}, "400 °C": {"log10_prefactor_per_s": 12.5, "log10_rate_once_there_per_s": -2.8, "log10_rate_at_1_bar_per_s": -10.6, "its_range_over_the_methods": [-11.5, -10.3], "free_energy_of_reaction_eV": 1.45}, "900 °C": {"log10_prefactor_per_s": 12.3, "log10_rate_once_there_per_s": 3.5, "log10_rate_at_1_bar_per_s": -3.4, "its_range_over_the_methods": [-3.9, -3.2], "free_energy_of_reaction_eV": 2.07}}}, "doubts": ["Some of these results are doubtful; see the notes after them."], "notes_on_the_results": {"doubts": ["The path's stretches weren't all joined by saddles' own descents, so it may have a further hump."]}}, {"cell": 1, "atoms_M_and_X": [34, 86], "chosen_for": "a low top", "outcome": "The path has 3 saddles. On the way H rests on another atom than X. With the rest of the film held, the reacting atoms have no unstable vibration at the top, so their softest stands in for it, and any rate is rougher. The products' lowest form is 0.10 eV under the path's own end.", "over_the_free_gas_and_the_bare_film_eV": {"before the top": {"r²SCAN+rVV10": 0.16, "r²SCAN": 0.27, "rev-vdW-DF2": 0.21, "PBE0-D3(BJ)": 0.16}, "top": {"r²SCAN+rVV10": 1.66, "r²SCAN": 1.76, "rev-vdW-DF2": 1.55, "PBE0-D3(BJ)": 1.6}, "products": {"r²SCAN+rVV10": 0.44, "r²SCAN": 0.56, "rev-vdW-DF2": 0.47, "PBE0-D3(BJ)": 0.42}}, "barrier_eV": {"r²SCAN+rVV10": 1.49, "r²SCAN": 1.5, "rev-vdW-DF2": 1.34, "PBE0-D3(BJ)": 1.44}, "r²SCAN+rVV10": {"zero-point_energies_to_add_eV": {"before the top": 0.15, "top": 0.26, "products": 0.27}, "each_step's_start,_saddle_and_end_over_the_path's_start,_at_the_search's_settings,_eV": [[0.0, 1.48, 1.22], [1.22, 1.49, 0.64], [0.6, 1.46, 0.42]], "bare_film": {"M's_neighbours_Å": "O 1.45, O 1.55, O 1.57, O 1.58", "X's_neighbours_Å": "P 1.55, Si 1.63", "angles_at_X_from_M_degrees": [147], "distances_Å": {"M–X": 1.55}, "Bader_charges": {"M": 3.77, "X": -1.6}, "gap_at_Γ_eV": {"r²SCAN+rVV10": 5.77, "PBE0-D3(BJ)": 7.79}}, "before the top": {"distances_Å": {"M–X": 1.56, "M–Y": 2.96, "Y–H": 0.75, "X–H": 4.13}, "Bader_charges": {"M": 3.77, "X": -1.59, "Y": -0.02, "H": 0.01}, "Y's_neighbours_Å": "H 0.75", "gap_at_Γ_eV": {"r²SCAN+rVV10": 5.69, "PBE0-D3(BJ)": 7.69}}, "top": {"distances_Å": {"M–X": 1.55, "M–Y": 1.93, "Y–H": 2.01, "X–H": 3.27}, "Bader_charges": {"M": 3.71, "X": -1.59, "Y": -0.63, "H": 0.67}, "other_bonds_changed": {"made": {"Si–H(Y)": 1, "O–H(H)": 1}}, "gap_at_Γ_eV": {"r²SCAN+rVV10": 5.18, "PBE0-D3(BJ)": 7.02}}, "products": {"distances_Å": {"M–X": 2.92, "M–Y": 1.38, "Y–H": 2.9, "X–H": 0.96}, "Bader_charges": {"M": 3.49, "X": -1.46, "Y": -0.45, "H": 0.66}, "Y's_neighbours_Å": "P 1.38", "gap_at_Γ_eV": {"r²SCAN+rVV10": 5.77, "PBE0-D3(BJ)": 7.76}}, "atoms_about_M_at_the_top_Å": "P(M) 0.00 0.00 0.00; O(X) -0.90 -0.63 -1.09; O -0.73 1.36 0.14; O 1.40 0.01 -0.68; O -0.15 -1.11 1.10; H(Y) 0.96 0.89 1.42; H(H) 0.38 -0.98 1.90; Si 0.16 2.29 1.28; Si -1.28 -1.76 -2.20; O 1.55 2.89 0.63; O -0.31 1.93 2.87; O 3.46 -0.56 0.93; O -1.37 -3.18 -1.43; O -0.15 -1.75 -3.35; O -2.66 -1.29 -2.89; O 1.46 -2.39 3.74; O 2.58 2.03 3.47", "rates": {"25 °C": {"log10_prefactor_per_s": 10.7, "log10_rate_once_there_per_s": -14.5, "log10_rate_at_1_bar_per_s": -24.8, "its_range_over_the_methods": [-26.6, -23.0], "free_energy_of_reaction_eV": 1.0}, "400 °C": {"log10_prefactor_per_s": 11.5, "log10_rate_once_there_per_s": 0.3, "log10_rate_at_1_bar_per_s": -7.5, "its_range_over_the_methods": [-8.3, -6.7], "free_energy_of_reaction_eV": 1.45}, "900 °C": {"log10_prefactor_per_s": 11.6, "log10_rate_once_there_per_s": 5.2, "log10_rate_at_1_bar_per_s": -1.7, "its_range_over_the_methods": [-2.2, -1.3], "free_energy_of_reaction_eV": 2.06}}}, "doubts": ["Some of these results are doubtful; see the notes after them."], "notes_on_the_results": {"doubts": ["The path's stretches weren't all joined by saddles' own descents, so it may have a further hump."]}}, {"cell": 1, "atoms_M_and_X": [34, 98], "chosen_for": "a low top", "outcome": "The path has 2 saddles. On the way H rests on another atom than X. The products' lowest form is 0.05 eV under the path's own end.", "over_the_free_gas_and_the_bare_film_eV": {"before the top": {"r²SCAN+rVV10": -0.03, "r²SCAN": 0.07, "rev-vdW-DF2": 0.0, "PBE0-D3(BJ)": -0.03}, "top": {"r²SCAN+rVV10": 2.05, "r²SCAN": 2.16, "rev-vdW-DF2": 2.03, "PBE0-D3(BJ)": 2.03}, "products": {"r²SCAN+rVV10": 0.0, "r²SCAN": 0.08, "rev-vdW-DF2": -0.06, "PBE0-D3(BJ)": -0.07}}, "barrier_eV": {"r²SCAN+rVV10": 2.07, "r²SCAN": 2.09, "rev-vdW-DF2": 2.03, "PBE0-D3(BJ)": 2.06}, "r²SCAN+rVV10": {"zero-point_energies_to_add_eV": {"before the top": 0.09, "top": 0.11, "products": 0.28}, "top's_imaginary_wavenumber_with_the_rest_of_the_film_held_per_cm": 1390, "each_step's_start,_saddle_and_end_over_the_path's_start,_at_the_search's_settings,_eV": [[0.0, 2.08, 0.73], [0.95, 1.37, 0.1]], "bare_film": {"M's_neighbours_Å": "O 1.45, O 1.55, O 1.57, O 1.58", "X's_neighbours_Å": "P 1.58, Si 1.64", "angles_at_X_from_M_degrees": [143], "distances_Å": {"M–X": 1.58}, "Bader_charges": {"M": 3.77, "X": -1.61}, "gap_at_Γ_eV": {"r²SCAN+rVV10": 5.77, "PBE0-D3(BJ)": 7.79}}, "before the top": {"distances_Å": {"M–X": 1.58, "M–Y": 3.83, "Y–H": 0.75, "X–H": 4.32}, "Bader_charges": {"M": 3.77, "X": -1.6, "Y": -0.05, "H": 0.05}, "Y's_neighbours_Å": "H 0.75", "gap_at_Γ_eV": {"r²SCAN+rVV10": 5.82, "PBE0-D3(BJ)": 7.82}}, "top": {"distances_Å": {"M–X": 1.57, "M–Y": 1.92, "Y–H": 1.13, "X–H": 2.64}, "Bader_charges": {"M": 3.68, "X": -1.6, "Y": -0.47, "H": 0.49}, "gap_at_Γ_eV": {"r²SCAN+rVV10": 4.36, "PBE0-D3(BJ)": 6.1}}, "products": {"distances_Å": {"M–X": 3.4, "M–Y": 1.39, "Y–H": 4.97, "X–H": 0.98}, "Bader_charges": {"M": 3.5, "X": -1.48, "Y": -0.5, "H": 0.68}, "Y's_neighbours_Å": "P 1.39", "gap_at_Γ_eV": {"r²SCAN+rVV10": 5.77, "PBE0-D3(BJ)": 7.74}}, "atoms_about_M_at_the_top_Å": "P(M) 0.00 0.00 0.00; O -0.04 -0.70 1.38; O -1.04 -0.35 -1.10; O(X) 1.39 0.46 -0.57; O -0.62 1.42 0.34; H(H) 0.38 -1.59 0.76; H(Y) 0.67 -1.77 -0.32; Si -0.10 2.69 1.20; Si -1.32 -1.54 -2.20; Si 2.96 -0.03 -0.58; O 1.38 3.08 0.71; O 3.41 -0.45 0.90; O -1.49 -2.95 -1.44; O 3.24 -1.24 -1.59; O 3.84 1.22 -1.07; O 2.73 -3.34 -0.15; Si 3.02 -2.83 -1.64", "rates": {"25 °C": {"log10_prefactor_per_s": 11.8, "log10_rate_once_there_per_s": -23.3, "log10_rate_at_1_bar_per_s": -28.9, "its_range_over_the_methods": [-30.8, -28.7], "free_energy_of_reaction_eV": 0.58}, "400 °C": {"log10_prefactor_per_s": 11.5, "log10_rate_once_there_per_s": -4.0, "log10_rate_at_1_bar_per_s": -9.3, "its_range_over_the_methods": [-10.1, -9.1], "free_energy_of_reaction_eV": 1.06}, "900 °C": {"log10_prefactor_per_s": 11.3, "log10_rate_once_there_per_s": 2.4, "log10_rate_at_1_bar_per_s": -2.6, "its_range_over_the_methods": [-3.0, -2.5], "free_energy_of_reaction_eV": 1.71}}}, "doubts": ["Some of these results are doubtful; see the notes after them."], "notes_on_the_results": {"doubts": ["The path's stretches weren't all joined by saddles' own descents, so it may have a further hump."]}}, {"cell": 1, "atoms_M_and_X": [36, 82], "chosen_for": "being typical", "outcome": "The path has 3 saddles. On the way H rests on another atom than X. With the rest of the film held, the reacting atoms have no unstable vibration at the top, so their softest stands in for it, and any rate is rougher.", "over_the_free_gas_and_the_bare_film_eV": {"before the top": {"r²SCAN+rVV10": -0.12, "r²SCAN": -0.02, "rev-vdW-DF2": -0.09, "PBE0-D3(BJ)": -0.13}, "top": {"r²SCAN+rVV10": 1.97, "r²SCAN": 2.09, "rev-vdW-DF2": 1.87, "PBE0-D3(BJ)": 1.94}, "products": {"r²SCAN+rVV10": 0.48, "r²SCAN": 0.59, "rev-vdW-DF2": 0.56, "PBE0-D3(BJ)": 0.43}}, "barrier_eV": {"r²SCAN+rVV10": 2.09, "r²SCAN": 2.11, "rev-vdW-DF2": 1.96, "PBE0-D3(BJ)": 2.07}, "r²SCAN+rVV10": {"zero-point_energies_to_add_eV": {"before the top": 0.09, "top": 0.23, "products": 0.29}, "each_step's_start,_saddle_and_end_over_the_path's_start,_at_the_search's_settings,_eV": [[0.0, 1.67, 1.55], [1.55, 2.14, 1.2], [1.02, 1.19, 0.66]], "bare_film": {"M's_neighbours_Å": "O 1.45, O 1.55, O 1.55, O 1.59", "X's_neighbours_Å": "P 1.59, P 1.60", "angles_at_X_from_M_degrees": [133], "distances_Å": {"M–X": 1.59}, "Bader_charges": {"M": 3.78, "X": -1.57}, "gap_at_Γ_eV": {"r²SCAN+rVV10": 5.77, "PBE0-D3(BJ)": 7.79}}, "before the top": {"distances_Å": {"M–X": 1.59, "M–Y": 3.17, "Y–H": 0.75, "X–H": 3.33}, "Bader_charges": {"M": 3.78, "X": -1.57, "Y": 0.01, "H": -0.01}, "Y's_neighbours_Å": "H 0.75", "gap_at_Γ_eV": {"r²SCAN+rVV10": 5.81, "PBE0-D3(BJ)": 7.83}}, "top": {"distances_Å": {"M–X": 1.59, "M–Y": 1.78, "Y–H": 1.96, "X–H": 2.93}, "Bader_charges": {"M": 3.62, "X": -1.56, "Y": -0.59, "H": 0.66}, "other_bonds_changed": {"made": {"Si–H(Y)": 1, "O–H(H)": 1}}, "gap_at_Γ_eV": {"r²SCAN+rVV10": 5.37, "PBE0-D3(BJ)": 7.32}}, "products": {"distances_Å": {"M–X": 2.95, "M–Y": 1.39, "Y–H": 2.48, "X–H": 1.01}, "Bader_charges": {"M": 3.52, "X": -1.46, "Y": -0.5, "H": 0.69}, "Y's_neighbours_Å": "P 1.39", "gap_at_Γ_eV": {"r²SCAN+rVV10": 5.75, "PBE0-D3(BJ)": 7.78}}, "atoms_about_M_at_the_top_Å": "P(M) 0.00 0.00 0.00; O -0.20 -0.67 -1.39; O -0.59 1.36 0.47; O -1.05 -0.87 0.80; O(X) 1.29 -0.34 0.85; H(Y) 1.03 1.01 -1.04; H(H) -0.11 2.13 0.10; Si 0.49 0.38 -2.58; P 2.77 -0.88 0.55; Si -1.38 -2.47 0.88; O -0.49 1.64 -2.91; O 3.34 -0.44 -0.70; O 2.62 -2.41 0.76; O 1.98 0.72 -3.19; O -1.04 3.56 -1.17; O 3.54 -0.36 1.83; O -0.22 3.96 1.21; Si -1.51 4.19 0.25", "rates": {"25 °C": {"log10_prefactor_per_s": 9.7, "log10_rate_once_there_per_s": -25.7, "log10_rate_at_1_bar_per_s": -29.7, "its_range_over_the_methods": [-31.7, -28.0], "free_energy_of_reaction_eV": 1.08}, "400 °C": {"log10_prefactor_per_s": 10.5, "log10_rate_once_there_per_s": -5.1, "log10_rate_at_1_bar_per_s": -9.7, "its_range_over_the_methods": [-10.5, -8.9], "free_energy_of_reaction_eV": 1.58}, "900 °C": {"log10_prefactor_per_s": 10.6, "log10_rate_once_there_per_s": 1.6, "log10_rate_at_1_bar_per_s": -2.9, "its_range_over_the_methods": [-3.4, -2.4], "free_energy_of_reaction_eV": 2.27}}}, "doubts": ["Some of these results are doubtful; see the notes after them."], "notes_on_the_results": {"doubts": ["The path's stretches weren't all joined by saddles' own descents, so it may have a further hump."]}}, {"cell": 3, "atoms_M_and_X": [33, 68], "chosen_for": "low products", "outcome": "The path has 2 saddles. On the way H rests on another atom than X. The products' lowest form is 0.25 eV under the path's own end.", "over_the_free_gas_and_the_bare_film_eV": {"before the top": {"r²SCAN+rVV10": -0.04, "r²SCAN": 0.05, "rev-vdW-DF2": 0.01, "PBE0-D3(BJ)": -0.06}, "top": {"r²SCAN+rVV10": 2.09, "r²SCAN": 2.2, "rev-vdW-DF2": 2.07, "PBE0-D3(BJ)": 2.08}, "products": {"r²SCAN+rVV10": -0.38, "r²SCAN": -0.31, "rev-vdW-DF2": -0.32, "PBE0-D3(BJ)": -0.52}}, "barrier_eV": {"r²SCAN+rVV10": 2.13, "r²SCAN": 2.14, "rev-vdW-DF2": 2.06, "PBE0-D3(BJ)": 2.14}, "r²SCAN+rVV10": {"zero-point_energies_to_add_eV": {"before the top": 0.1, "top": 0.12, "products": 0.28}, "top's_imaginary_wavenumber_with_the_rest_of_the_film_held_per_cm": 1518, "each_step's_start,_saddle_and_end_over_the_path's_start,_at_the_search's_settings,_eV": [[0.0, 2.14, 0.58], [0.76, 0.99, -0.1]], "bare_film": {"M's_neighbours_Å": "O 1.45, O 1.56, O 1.58, O 1.58", "X's_neighbours_Å": "P 1.58, Si 1.64", "angles_at_X_from_M_degrees": [147], "distances_Å": {"M–X": 1.58}, "Bader_charges": {"M": 3.76, "X": -1.6}, "gap_at_Γ_eV": {"r²SCAN+rVV10": 5.85, "PBE0-D3(BJ)": 7.85}}, "before the top": {"distances_Å": {"M–X": 1.58, "M–Y": 3.55, "Y–H": 0.75, "X–H": 3.34}, "Bader_charges": {"M": 3.76, "X": -1.6, "Y": -0.02, "H": 0.03}, "Y's_neighbours_Å": "H 0.75", "gap_at_Γ_eV": {"r²SCAN+rVV10": 5.89, "PBE0-D3(BJ)": 7.89}}, "top": {"distances_Å": {"M–X": 1.58, "M–Y": 1.79, "Y–H": 1.06, "X–H": 2.6}, "Bader_charges": {"M": 3.66, "X": -1.6, "Y": -0.41, "H": 0.44}, "gap_at_Γ_eV": {"r²SCAN+rVV10": 4.72, "PBE0-D3(BJ)": 6.5}}, "products": {"distances_Å": {"M–X": 3.65, "M–Y": 1.39, "Y–H": 3.64, "X–H": 1.0}, "Bader_charges": {"M": 3.5, "X": -1.5, "Y": -0.48, "H": 0.69}, "Y's_neighbours_Å": "P 1.39", "gap_at_Γ_eV": {"r²SCAN+rVV10": 5.87, "PBE0-D3(BJ)": 7.89}}, "atoms_about_M_at_the_top_Å": "P(M) 0.00 0.00 0.00; O -0.02 0.18 1.53; O(X) 0.80 1.02 -0.91; O -1.21 -0.72 -0.73; O 1.04 -1.20 -0.17; H(H) -0.81 1.03 1.13; H(Y) -1.17 1.34 0.18; Si -1.13 -1.80 -1.99; Si 1.70 2.37 -1.09; O 2.31 2.80 0.38; O 0.77 3.56 -1.60; O 2.95 2.10 -2.07; O -1.82 3.73 -1.16; O -4.15 1.18 0.10", "rates": {"25 °C": {"log10_prefactor_per_s": 12.1, "log10_rate_once_there_per_s": -24.0, "log10_rate_at_1_bar_per_s": -29.8, "its_range_over_the_methods": [-31.5, -29.4], "free_energy_of_reaction_eV": 0.21}, "400 °C": {"log10_prefactor_per_s": 11.8, "log10_rate_once_there_per_s": -4.1, "log10_rate_at_1_bar_per_s": -9.6, "its_range_over_the_methods": [-10.4, -9.4], "free_energy_of_reaction_eV": 0.71}, "900 °C": {"log10_prefactor_per_s": 11.6, "log10_rate_once_there_per_s": 2.5, "log10_rate_at_1_bar_per_s": -2.7, "its_range_over_the_methods": [-3.2, -2.6], "free_energy_of_reaction_eV": 1.38}}}, "doubts": ["Some of these results are doubtful; see the notes after them."], "notes_on_the_results": {"doubts": ["The path's stretches weren't all joined by saddles' own descents, so it may have a further hump."]}}, {"cell": 3, "atoms_M_and_X": [35, 73], "chosen_for": "being typical", "outcome": "The path has 2 saddles. On the way H rests on another atom than X. The products' lowest form is 0.45 eV under the path's own end.", "over_the_free_gas_and_the_bare_film_eV": {"before the top": {"r²SCAN+rVV10": -0.14, "r²SCAN": -0.04, "rev-vdW-DF2": -0.14, "PBE0-D3(BJ)": -0.15}, "top": {"r²SCAN+rVV10": 2.33, "r²SCAN": 2.43, "rev-vdW-DF2": 2.33, "PBE0-D3(BJ)": 2.31}, "products": {"r²SCAN+rVV10": -0.07, "r²SCAN": 0.01, "rev-vdW-DF2": -0.06, "PBE0-D3(BJ)": -0.14}}, "barrier_eV": {"r²SCAN+rVV10": 2.47, "r²SCAN": 2.47, "rev-vdW-DF2": 2.47, "PBE0-D3(BJ)": 2.46}, "r²SCAN+rVV10": {"zero-point_energies_to_add_eV": {"before the top": 0.07, "top": 0.14, "products": 0.28}, "top's_imaginary_wavenumber_with_the_rest_of_the_film_held_per_cm": 1483, "each_step's_start,_saddle_and_end_over_the_path's_start,_at_the_search's_settings,_eV": [[0.0, 2.47, 0.98], [0.74, 1.35, 0.55]], "bare_film": {"M's_neighbours_Å": "O 1.46, O 1.55, O 1.57, O 1.57", "X's_neighbours_Å": "P 1.57, Si 1.65", "angles_at_X_from_M_degrees": [153], "distances_Å": {"M–X": 1.57}, "Bader_charges": {"M": 3.78, "X": -1.61}, "gap_at_Γ_eV": {"r²SCAN+rVV10": 5.85, "PBE0-D3(BJ)": 7.85}}, "before the top": {"distances_Å": {"M–X": 1.57, "M–Y": 3.73, "Y–H": 0.75, "X–H": 4.82}, "Bader_charges": {"M": 3.78, "X": -1.61, "Y": 0.03, "H": -0.02}, "Y's_neighbours_Å": "H 0.75", "gap_at_Γ_eV": {"r²SCAN+rVV10": 5.9, "PBE0-D3(BJ)": 7.91}}, "top": {"distances_Å": {"M–X": 1.58, "M–Y": 1.74, "Y–H": 1.05, "X–H": 2.56}, "Bader_charges": {"M": 3.7, "X": -1.6, "Y": -0.43, "H": 0.44}, "gap_at_Γ_eV": {"r²SCAN+rVV10": 4.95, "PBE0-D3(BJ)": 6.74}}, "products": {"distances_Å": {"M–X": 3.14, "M–Y": 1.4, "Y–H": 4.23, "X–H": 0.97}, "Bader_charges": {"M": 3.47, "X": -1.46, "Y": -0.47, "H": 0.66}, "Y's_neighbours_Å": "P 1.40", "gap_at_Γ_eV": {"r²SCAN+rVV10": 5.96, "PBE0-D3(BJ)": 7.98}}, "atoms_about_M_at_the_top_Å": "P(M) 0.00 0.00 0.00; O 0.44 1.47 0.20; O -0.08 -0.89 1.27; O(X) 0.25 -0.68 -1.40; O -1.59 0.15 -0.17; H(H) 1.49 0.80 0.28; H(Y) 1.71 -0.22 0.21; Si -2.35 1.22 -1.11; Si -0.28 -1.29 -2.84; O 3.17 1.45 -1.17; O -1.87 -1.12 -3.11; O 3.24 -1.22 -1.63; O 0.09 -2.86 -2.75; O 0.55 -0.60 -4.03; Si 2.55 2.90 -1.57; O 3.70 -2.16 0.78", "rates": {"25 °C": {"log10_prefactor_per_s": 10.4, "log10_rate_once_there_per_s": -31.4, "log10_rate_at_1_bar_per_s": -34.1, "its_range_over_the_methods": [-35.8, -33.8], "free_energy_of_reaction_eV": 0.51}, "400 °C": {"log10_prefactor_per_s": 10.4, "log10_rate_once_there_per_s": -8.1, "log10_rate_at_1_bar_per_s": -11.6, "its_range_over_the_methods": [-12.3, -11.4], "free_energy_of_reaction_eV": 0.99}, "900 °C": {"log10_prefactor_per_s": 10.3, "log10_rate_once_there_per_s": -0.3, "log10_rate_at_1_bar_per_s": -3.9, "its_range_over_the_methods": [-4.3, -3.8], "free_energy_of_reaction_eV": 1.63}}}, "doubts": ["Some of these results are doubtful; see the notes after them."], "notes_on_the_results": {"doubts": ["The path's stretches weren't all joined by saddles' own descents, so it may have a further hump."]}}], "run_times": ["r²SCAN+rVV10 relaxation of the film alone, in VASP, 3 runs (110 atoms): 235 to 274 s each on 16 vCPUs (Intel Xeon).", "a search for the reaction's paths with the learned potential PET-MAD and D3(BJ), 9 runs (112 to 113 atoms): 3,585 to 11,553 s each on 8 vCPUs (AMD EPYC, Intel Xeon).", "a search for the reaction's paths with the learned potential PET-MAD and D3(BJ), 3 runs (113 atoms): 3,620 to 5,134 s each on 32 vCPUs (AMD EPYC).", "a search from other gases' saddles with the learned potential PET-MAD and D3(BJ), 3 runs (112 atoms): 1,743 to 2,865 s each on 8 vCPUs (AMD EPYC, Intel Xeon).", "a search for the ways between a path's saddles with the learned potential PET-MAD and D3(BJ), 3 runs (112 atoms): 317 to 507 s each on 8 vCPUs (Intel Xeon).", "r²SCAN+rVV10 search for the saddle and its two sides, in VASP, with the learned potential PET-MAD choosing the steps, 6 runs (112 atoms): 2,833 to 7,251 s each on 16 vCPUs (AMD EPYC, Intel Xeon).", "r²SCAN+rVV10 relaxation of the products, in VASP, with the learned potential PET-MAD choosing the steps, 9 runs (112 atoms): 95 to 969 s each on 16 vCPUs (AMD EPYC, Intel Xeon).", "a search for the products' other forms with the learned potential PET-MAD and D3(BJ), 6 runs (112 atoms): 290 to 346 s each on 4 vCPUs (AMD EPYC).", "r²SCAN+rVV10 relaxation of the film once the gas is taken out, in VASP, with the learned potential PET-MAD choosing the steps, 9 runs (110 atoms): 163 to 577 s each on 16 vCPUs (AMD EPYC, Intel Xeon).", "a search for the molecule's other poses with the learned potential PET-MAD and D3(BJ), 6 runs (112 atoms): 59 to 90 s each on 4 vCPUs (AMD EPYC, Intel Xeon).", "single points in r²SCAN+rVV10, then rev-vdW-DF2, then r²SCAN, then PBE0-D3(BJ), in VASP, 21 runs (2 to 112 atoms): 162 to 2,070 s each on 16 vCPUs (AMD EPYC, Intel Xeon).", "r²SCAN+rVV10 vibrations of the reacting atoms, by finite differences, in VASP, 24 runs (110 to 112 atoms): 587 to 1,771 s each on 16 vCPUs (AMD EPYC, Intel Xeon).", "r²SCAN+rVV10 single points with no spin, opposed spins and as a triplet, in VASP, 12 runs (112 atoms): 474 to 2,202 s each on 16 vCPUs (AMD EPYC, Intel Xeon).", "r²SCAN+rVV10 relaxation and vibrations of the free gas, in VASP (2 atoms): 198 s on 16 vCPUs (AMD EPYC)."]}